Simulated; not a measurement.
{"property": "adsorption energy", "adsorbate": "PH3", "adsorbate_name": "phosphine", "adsorbate_formula": "H3P", "surface": "bare monoclinic ZrO₂(-111)", "series": ["Adsorption of the hydrides of Si, P, S and Cl on bare monoclinic ZrO₂(-111), changing the element", "Adsorption of the hydrides of group 15 on bare monoclinic ZrO₂(-111), changing the element", "Adsorption of the compounds MH3 on bare monoclinic ZrO₂(-111), changing the central atom M", "Adsorption of PH3 on bare oxides, changing the oxide", "Adsorption of PH3 on monoclinic ZrO₂(-111), changing how the surface is ended"], "definition": "The energy of the slab with one adsorbate, less those of the relaxed clean slab and the free adsorbate, so that a negative one means binding. It has no zero-point, thermal or spin–orbit term.", "method": "Plane-wave PAW DFT, with a dipole correction and Gaussian smearing of 0.01 eV, extrapolated to none. r²SCAN+rVV10 relaxed the slabs at a cutoff of 570 eV with the Γ point. rev-vdW-DF2, RPBE-D3, HSE06-D3 and ωB97M-V are self-consistent single points on those structures, at 510 eV (570 for ωB97M-V). D3 is the dftd3 library's, with zero damping for RPBE and Becke–Johnson damping for HSE06. The free adsorbate is in a box, at Γ. The DFT code's cutoffs are the middle of a smooth edge, and its single points have its search for lower electronic states. The slab's runs have no spin, and that with the adsorbate was tested for a magnetic state.", "slab": "The slab was cut from the bulk crystal, with 3 trilayers, of which the lowest is held. Its back is bare and relaxed. Its cell has 72 O and 36 Zr, and one adsorbate on one side, which is 0.75 per nm².", "search": "The learned potential PET-MAD with D3 proposed poses from 80 starts and 48 further moves. DFT took a few steps in 10 trials, and went on to relax 5. The search was for the whole molecule, and didn't look for its reactions, whose products may lie much lower. Starts were put in contact, so a barrier may lie between the gas and a structure here.", "known_errors": "Against 25 measured energies of small molecules on bare MgO, TiO₂ and ZnO, r²SCAN+rVV10 passed our check. It missed them by 0.12 eV on average (20% of their mean), always binding too strongly, and changes between like cases by 0.08 eV (23%). The other methods' errors in the energies were 9% in rev-vdW-DF2, 17% in RPBE-D3, 24% in HSE06-D3 and 19% in ωB97M-V. None of those adsorbates had P, so this case counts as unchecked. In 76 adsorptions of molecules on silicon and, less often, its oxide and nitride, mostly weak ones, the mean differences from our values corrected to CCSD(T) were 8% (0.05 eV) for r²SCAN+rVV10, 10% for rev-vdW-DF2, 12% for ωB97M-V, 15% for RPBE-D3 and 17% for HSE06-D3. In 70 random cases, two searches that were at least as thorough as this one differed by over 0.05 eV in five (by up to 1.2 eV, or about 50%), and in a sixth only one of them found a minimum with the molecule whole. So a lower structure is missed in a few per cent or more. In 25 cases, 1.3 to 2 times the area moved the energy by 0.02 eV on average (1%), and 0.19 at most. In 27 cases on nine crystalline faces, a slab half as thick again moved it by 0.01 eV on average (1%) and 0.08 at most, but on rutile TiO₂(110) the thickness moved it by up to 0.3 eV (12%).", "adsorption_energy_eV": {"r²SCAN+rVV10": -0.7, "rev-vdW-DF2": -0.63, "RPBE-D3": -0.59, "HSE06-D3": -0.82, "ωB97M-V": -0.71}, "agreement": "The 5 functionals agree on the sign. They span 0.23 eV, or 33% of r²SCAN+rVV10's value.", "log10_of_the_desorption_rate_per_s": {"about": "Only an estimate, which takes the binding energy for the barrier. Its prefactor of 1e15 per second is assumed, and could be off by two or three powers of ten. Each 0.1 eV of error in the energy is about another, and r²SCAN+rVV10 mostly binds too strongly, so the true rate is probably higher, and may lie outside the range. A reaction may come first.", "150 °C": {"r²SCAN+rVV10": 7, "range_over_the_functionals": [5, 8]}, "300 °C": {"r²SCAN+rVV10": 9, "range_over_the_functionals": [8, 10]}}, "in_r²SCAN+rVV10": {"geometry": {"about": "A bond here is a distance within 0.4 Å of the sum of two covalent radii, or 0.3 Å with H.", "binding": "Its P is bonded to 1 Zr of the surface.", "bonds_to_the_surface": {"adsorbate P (which had bonds to 3 H) to surface Zr (which had bonds to 6 O)": {"ang": [2.88], "bond_index_ICOBI": [0.34]}}, "height_of_its_lowest_P_over_the_outermost_O_ang": 1.72, "its_most_changed_bonds_free_and_adsorbed_ang": {"P–H": [[1.419, 1.409], [1.419, 1.41], [1.419, 1.414]]}, "angles_free_and_adsorbed_deg": {"at its bonded P": [[92.8, 92.8, 92.8], [97.2, 98.4, 98.6]]}, "largest_move_in_the_slab_but_for_H_ang": {"O": 0.08}, "shortest_distance_to_its_periodic_images_ang": 10.09}, "parts_of_the_energy_eV": {"straining_the_slab": 0.07, "straining_the_adsorbate": 0.05, "joining_the_two_in_those_shapes": -0.82}, "rVV10's_term_within_the_whole_eV": -0.17, "bader_charges_e": {"net_on_the_adsorbate's_atoms": 0.07, "at_its_closest_bonds_before_and_after": {"adsorbate P (which had bonds to 3 H)": [1.52, 1.57], "surface Zr (which had bonds to 6 O)": [2.65, 2.63]}}, "dipole_of_the_free_adsorbate_debye": 0.64, "shift_of_the_vacuum_level_on_adsorption_eV": -0.45, "vibrations": {"about": "Harmonic and unscaled. The slab is fixed but for atoms bonded to the adsorbate (unless 6.5 or more times as heavy as their partner), so some modes are partly the slab's. The zero-point change is with all of it fixed. The adsorbed list has only modes with over 12% of their kinetic energy on the adsorbate. Modes against the surface are rough, and those under 100 cm⁻¹ aren't listed.", "free_per_cm": [2404, 2403, 2392, 1132, 1132, 1000], "adsorbed_per_cm": [2463, 2449, 2421, 1124, 1114, 965, 351, 315, 149, 129], "change_of_zero_point_energy_on_adsorption_eV": 0.07}, "other_relaxed_structures": [{"binding": "Its P is near enough to the surface's Zr for a long or partial bond.", "closest_bonds": ["adsorbate P (which had bonds to 3 H) to surface Zr (which had bonds to 6 O), 3.49 Å"], "energy_from_the_same_zero_eV": -0.36}], "structure": {"about": "In Å, from the slab's nearest atom, with z along the outward normal.", "cell_ang": [[11.97, 0.0, 0.0], [-4.981, 11.115, 0.0], [0.0, 0.0, 26.0]], "adsorbate": ["P -1.65 -2.65 1.72", "H -1.06 -3.55 2.63", "H -0.81 -1.54 1.96", "H -2.74 -2.26 2.53"], "nearest_atoms_of_the_slab": ["O 0.00 0.00 0.00", "Zr -2.14 -3.07 -1.09", "O -2.76 -0.93 -0.51", "O -0.10 -2.49 -1.18", "O -3.35 -4.65 -0.45", "O -0.89 -4.83 -0.94", "Zr -1.52 0.91 -0.91", "Zr 1.10 -0.81 -1.44", "O -4.16 -2.60 -1.92", "Zr 1.04 -4.29 -1.45"]}}, "orbital_levels_from_the_vacuum_eV": {"about": "A thin slab's edges differ from a thick crystal's, and may be those of either face. An empty level within 1.2 eV of the vacuum is left out.", "r²SCAN+rVV10": {"clean_slab_over_the_whole_zone": {"highest_filled": -6.85, "lowest_empty": -2.74}, "free_adsorbate": {"highest_filled": -6.95}, "with_the_adsorbate_on_the_mesh": {"highest_filled": -6.43, "lowest_empty": -2.27, "shares_of_those_on_the_adsorbate": [0.0, 0.0]}}, "HSE06": {"clean_slab_over_the_whole_zone": {"highest_filled": -7.54, "lowest_empty": -2.34}, "free_adsorbate": {"highest_filled": -7.51}, "with_the_adsorbate_on_the_mesh": {"highest_filled": -7.12, "lowest_empty": -1.87, "shares_of_those_on_the_adsorbate": [0.0, 0.0]}}}, "runs_below": "They are those on the slab with its adsorbate, and any that ran out of memory. The references' had like inputs, and are left out with their warnings. The first steps were stopped after six on purpose, which the DFT code can call a failure.", "run_times": ["search for poses with the learned potential PET-MAD-S 1.6.0 and D3 (112 atoms): 981 s on 16 vCPUs (AMD EPYC).", "r²SCAN+rVV10 first steps from several poses in the DFT code, 3 runs (112 atoms): 218 to 438 s each on 8 vCPUs (AMD EPYC).", "r²SCAN+rVV10 relaxation, 4 runs (112 atoms): 32 to 191 s each on 8 vCPUs (AMD EPYC).", "r²SCAN+rVV10 forces at displaced structures, for vibrations, in the DFT code (112 atoms): 832 s on 8 vCPUs (AMD EPYC).", "r²SCAN+rVV10 single point, 3 runs (112 atoms): 205 to 272 s each on 8 vCPUs (AMD EPYC).", "rev-vdW-DF2 and RPBE single points (112 atoms): 46 s on 8 vCPUs (AMD EPYC).", "HSE06 single point (112 atoms): 16 s on one H200.", "ωB97M-V single point (112 atoms): 34 s on one H200."]}